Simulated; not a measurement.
{"formula": "Ba2AuGa7", "space_group": "P-4m2", "property": "Bader charges", "method": {"name": "r²SCAN, with Bader's analysis of the density", "program": "our DFT code", "known_error": "In our tests on over 100 crystals, our DFT code's and VASP's mean charges of an element differed by 0.01 e in the median, and by about 0.3 e at most, in perchlorates, where our DFT code's match a calculation with all the electrons."}, "notes": ["Sites are numbered by element in the order of the structure's list, and are given only where an element's atoms differ by 0.05 e or more.", "A Bader charge is not an oxidation state: in a salt it's usually smaller, and in an alloy it also counts how the atoms share the space.", "Our own script averages the atoms' charges, and gives any maximum of the density on a bond between two like atoms of a non-metal or metalloid to those atoms.", "Electrons between the atoms, as in an electride, count as an atom's unless the density has a maximum there.", "The values leave out spin–orbit coupling."], "structure": {"cell": {"a": 4.554, "c": 10.842}, "sites": [["Ba", "2g", 0, 0.5, 0.2508], ["Au", "1a", 0, 0, 0], ["Ga", "1b", 0.5, 0.5, 0], ["Ga", "1c", 0.5, 0.5, 0.5], ["Ga", "1d", 0, 0, 0.5], ["Ga", "2g", 0, 0.5, 0.6291], ["Ga", "2g", 0, 0.5, 0.874]], "relaxed_in": "r²SCAN", "starting_structure": "a calculated one from the Alexandria database"}, "values": {"mean_charges_e": {"Ba": 1.23, "Au": -0.96, "Ga": -0.21}, "charges_of_unlike_sites_e": {"Ga1": -0.12, "Ga2": -0.24, "Ga3": -0.22, "Ga4": -0.39, "Ga5": -0.07}, "mean_basin_volumes_Å3": {"Ba": 25.9, "Au": 26.4, "Ga": 20.9}}, "ground_state": {"method": "r²SCAN", "program": "our DFT code", "energy_above_hull_meV_per_atom": 23, "magnetic_order": "none"}, "notes_on_the_results": {"notes": ["The remaining notes are on the crystal's structure and ground state.", "Another structure of this formula, one built by analogy with a form of Ca₂AuGa₇, in space group P4mm, lies 16 meV per atom below the crystal."]}, "run_times": {"this_property": ["Our DFT code, r²SCAN single point with Bader charges (10 atoms, 384 k-points): 38 s on 4 vCPUs (AMD EPYC)."]}}